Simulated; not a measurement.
{"formula": "ZnCoF6", "space_group": "R-3", "property": "Raman spectrum", "method": {"name": "harmonic modes at Γ, from force constants by displacements in r²SCAN+U", "program": "The DFT code, with our own scripts for the modes and their symmetries", "known_error": "In our tests on 11 magnets with a gap, ten of them with a U, half of 62 measured Raman lines were met within 1.2%, and nine in ten within 3.8%."}, "notes": ["Only a few kinds of bond are examined in naming a mode's motion, so it may also stretch others.", "Scattering by magnons is left out.", "The remaining notes are on the crystal's structure and ground state.", "In our tests on five chlorides and bromides, the gap in r²SCAN with a U was up to 1.5 eV too narrow. We have tested no fluoride, whose gap may be several eV too narrow.", "r²SCAN+U can choose the wrong magnetic order, or give one to a crystal that really has none."], "values": {"lines_allowed_by_symmetry": 6, "strongest_line_cm-1": null, "strongest_line_percent_of_area": null, "strongest_line_efficiency_1e-9_per_cm_per_sr": null, "total_efficiency_1e-9_per_cm_per_sr": null, "lines": [{"frequency_cm-1": 145, "symmetry": "Eg", "kinetic_energy_and_motion": "F 100%; turns CoF₆ groups"}, {"frequency_cm-1": 215, "symmetry": "Ag", "kinetic_energy_and_motion": "F 100%; turns CoF₆ groups"}, {"frequency_cm-1": 308, "symmetry": "Ag", "kinetic_energy_and_motion": "F 100%; bends CoF₆ groups"}, {"frequency_cm-1": 321, "symmetry": "Eg", "kinetic_energy_and_motion": "F 100%; bends CoF₆ groups"}, {"frequency_cm-1": 459, "symmetry": "Eg", "kinetic_energy_and_motion": "F 100%; stretches Co–F antisymmetrically"}, {"frequency_cm-1": 602, "symmetry": "Ag", "kinetic_energy_and_motion": "F 100%; stretches Co–F symmetrically"}], "optical_modes_by_where_symmetry_allows_them": {"Raman": "3Ag + 3Eg", "infrared": "4Au + 4Eu"}}, "structure": {"cell": {"a": 4.887, "c": 13.047}, "sites": [["Zn", "3a", 0, 0, 0], ["Co", "3b", 0, 0, 0.5], ["F", "18f", 0.0201, 0.3097, 0.5787]], "relaxed_in": "r²SCAN+U (U = 2.3 eV on Co)", "starting_structure": "a calculated one from the Materials Project"}, "ground_state": {"method": "r²SCAN+U", "program": "dft", "energy_above_hull_meV_per_atom": 0, "magnetic_order": "antiferromagnetic"}, "notes_on_the_results": {"notes": ["The lines' areas aren't calculated. The DFT code gives a magnet's only in a GGA, and in PBEsol without a U this one has no gap, or almost none.", "A separate calculation of its harmonic spectrum, by frozen waves, found no imaginary mode at its own wavevectors."]}, "run_times": {"this_property": ["r²SCAN+U finite-difference Γ-point phonons with their ground state (16 atoms, 98 k-points, spin-polarised): 2.2 min on 16 vCPUs (AMD EPYC).", "PBEsol single point (16 atoms, 50 k-points, spin-polarised): 8 s on 4 vCPUs (Intel Xeon).", "Together these used 36 vCPU-minutes."]}}